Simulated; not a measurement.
{"formula": "C5H10ClN3", "space_group": "P2_1/c", "property": "spin–orbit splittings at the band edges", "method": {"name": "r²SCAN with spin–orbit coupling", "program": "dft", "known_error": "In our tests on 11 semiconductors with no atom heavier than tellurium, r²SCAN's split-off energies were typically 5% under the measured ones (in Carrier and Wei, arXiv:cond-mat/0403409), while its gaps are usually too narrow, and its spin splittings have had only one test against measurement (Sakano et al., arXiv:1205.3005)."}, "notes": ["The bands, and so the gap, were made self-consistent with spin–orbit coupling, with no atom moved.", "The crystal has an inversion, which with time reversal keeps every level twofold, so no band's spins are split.", "Coordinates of k are in the reciprocal axes of the conventional cell.", "The remaining notes are on the crystal's structure and ground state.", "In a crystal of molecules, the gap in r²SCAN+rVV10 was typically 35 to 45% narrower than by G₀W₀ in our tests."], "structure": {"cell": {"a": 4.503, "b": 9.112, "c": 17.648, "beta": 104.69}, "sites": [["C", "4e", 0.0627, 0.0507, 0.359], ["C", "4e", 0.1022, 0.2277, 0.4682], ["C", "4e", 0.11, 0.6303, 0.0921], ["C", "4e", 0.1179, 0.0932, 0.2892], ["C", "4e", 0.3438, 0.6175, 0.8258], ["H", "4e", 0.0445, 0.1877, 0.2526], ["H", "4e", 0.0795, 0.129, 0.0574], ["H", "4e", 0.1487, 0.7222, 0.9464], ["H", "4e", 0.2033, 0.1868, 0.9393], ["H", "4e", 0.226, 0.5515, 0.0626], ["H", "4e", 0.2463, 0.6369, 0.5135], ["H", "4e", 0.2873, 0.1641, 0.506], ["H", "4e", 0.2884, 0.6988, 0.1292], ["H", "4e", 0.373, 0.5159, 0.7193], ["H", "4e", 0.4736, 0.7169, 0.8249], ["N", "4e", 0.0686, 0.6993, 0.4805], ["N", "4e", 0.2061, 0.5819, 0.8814], ["N", "4e", 0.2954, 0.5147, 0.7693], ["Cl", "4e", 0.4946, 0.0122, 0.1112]], "relaxed_in": "r²SCAN+rVV10", "starting_structure": "a measured one from the Crystallography Open Database"}, "values": {"r²SCAN_gap_without_the_coupling_eV": 4.68, "r²SCAN_gap_with_the_coupling_eV": 4.68, "valence_top_at": "near k = (0.5, 0, −0.94)", "conduction_bottom_at": "Γ", "valence_spin_splitting_meV": 0, "valence_spin_splitting_coefficient_α_eV_Å": 0, "conduction_spin_splitting_meV": 0, "conduction_spin_splitting_coefficient_α_eV_Å": 0}, "ground_state": {"method": "r²SCAN+rVV10", "program": "dft", "energy_above_hull_meV_per_atom": 127, "magnetic_order": "none"}, "notes_on_the_results": {"notes": ["Without the coupling, neither edge is a threefold level that lies clear of the other bands, so no split-off energy is given."]}, "run_times": {"this_property": ["r²SCAN single point, 2 runs (76 atoms): 9 s (16 k-points) and 36 s (56 k-points) on 16 vCPUs.", "r²SCAN single point with band energies, 2 runs (76 atoms, 16 k-points): 16 s (bands at 39 k-points) and 18 s (bands at 27 k-points) on 16 vCPUs (AMD EPYC).", "r²SCAN+SOC single point with band energies (76 atoms, 16 k-points, with a search for the band edges over many further k-points): 30 s on 16 vCPUs (Intel Xeon).", "Together these used 29 vCPU-minutes."]}}